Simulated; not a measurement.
{"material": "amorphous SiO₂/largely crystalline HfO₂ with an oxide layer of 75% Al and 25% Ca", "family": "dipole layers between amorphous silica and largely crystalline hafnia", "design": {"dopant": "Ca", "codopant": "Al", "share": 75}, "added_cations_1e14_per_cm2": {"Al": 5.44, "Ca": 1.81}, "method": "Learned potentials made this structure. NEP89 quenched the two films, and PET-MAD relaxed them, and then, with every mass set to 25 u, melted the middle of the stack at 5000 K, held it at 3200 K for 4.5 ps, cooled it to 1400 K in 9 ps and then to 100 K, and relaxed it. r²SCAN at 500 eV (PAW, Γ point, dipole correction) then relaxed it for up to 12 steps, towards 0.12 eV/Å. Atoms tagged 0 stayed where the potentials put them, and those tagged 2 moved as one body. The undoped stacks' and crystalline oxides' values were calculated beforehand in the DFT code, with the same PAW files. A threshold shift is the vacuum step of a blank, which is the same stack with a layer of HfO₂, less this stack's.", "check_against_measurements": "This method missed its check: for six elements, differences between mean shifts were 0.32 V off, where 0.25 was allowed and predicting no change gives 0.44. That supports a large change's direction, and not its size. The other quantities are unchecked. Measured with Al alone, in other stacks: +40 mV for each 10¹⁴/cm² (Suarez-Segovia et al., IEEE Electron Device Letters), and +0.12 V for 0.56 nm of its oxide (Zheng et al., IEEE Transactions on Electron Devices, 2022). No measured shift was compared for Ca.", "limits": "There is no silicon channel, gate metal or fixed charge, and the layer was put at the interface by hand. The potentials have no explicit long-range electrostatics. PET-MAD's energies favour large dipoles more than r²SCAN's do, so it probably exaggerates differences between layers. The slab's free faces can set its gap. The melt's height is fixed by an assumed volume for each oxide, which the added thickness mostly repeats.", "note": "This is one small glass. Its step scatters from glass to glass by 0.6 to 1.2 V, depending on the layer, so only the mean of many is a prediction. A state's shares are as the DFT code divides it among the atoms, and another division would give other shares.", "zero_of_the_shifts": "The blank only adds HfO₂ to HfO₂, which should shift nothing, yet its vacuum step lies 0.26 ± 0.05 V from that of the stack with no layer, for an unknown cause. So the zero of these shifts is unsure by about that much, and those from the blank were mostly more negative than the measured ones. This layer's mean shift is negative from the blank and positive from the stack with no layer, so the calculation doesn't show which way it moves a threshold.", "threshold_shift_of_all_cells_V": {"mean": -0.211, "standard_error": 0.076, "cells": 126, "mean_from_the_stack_with_no_layer": 0.06}, "r2SCAN": {"vacuum_step_hafnia_less_silica_eV": -1.694, "slab_gap_eV": 3.998, "highest_filled_state_shares": {"O": 0.95, "Si": 0.04, "Hf": 0.0, "Ca": 0.0, "Al": 0.01}, "lowest_empty_state_shares": {"O": 0.43, "Si": 0.0, "Hf": 0.57, "Ca": 0.0, "Al": 0.0}, "threshold_shift_V": 0.019, "largest_force_left_eV_per_angstrom": 0.099, "dopants": {"Al": {"effective_coordination_number": 4.06, "oxygen_bond_angstrom": 1.778, "share_of_its_oxygens_on_Si": 0.7, "share_of_its_oxygens_on_Hf": 0.35}, "Ca": {"effective_coordination_number": 4.3, "oxygen_bond_angstrom": 2.348, "share_of_its_oxygens_on_Si": 0.8, "share_of_its_oxygens_on_Hf": 0.2}}, "Si_O_Si_bridges": 37, "oxygens_on_one_Si": 22, "O_O_bonds": 0}, "structure_from_the_learned_potentials": {"cell_angstrom": [10.5, 10.5, 29.0], "elements": "O O O Si O O O Si Si Si O O O O Si O O O O O O O O O O Si Si O O O Si Si O Si O O Si O O O Si Si Si O Si O O Si O O O O O O O O Si O Si O O Si Si O Si O Si Si O Si O O O Hf O O Hf O O Hf O O O Hf O O Hf Hf Hf O O Hf Hf O O O Hf Hf O O O O O O O Hf O Hf Hf Hf O O O O O O O Hf O O Hf O O Hf O Hf O O O Hf Hf O Hf O O O O O O O O Hf Hf O Ca Al Ca O O Al O O O O Al O Al O Al O O Al O", "tags": "1001110110101101100000101001101011100010000010100111001000101100001101112212211111121222211122112122221221111212122211112211211111112121122221211111111111111111111", "positions_angstrom": [[6.243, 9.199, 12.536], [8.244, 7.063, 5.316], [1.873, 1.411, 7.136], [1.353, 2.397, 12.02], [9.374, 5.196, 12.954], [2.205, 6.383, 10.378], [1.326, 9.439, 7.405], [7.098, 6.617, 10.682], [9.803, 2.583, 9.803], [7.905, 9.722, 8.612], [1.485, 6.482, 19.814], [9.821, 8.393, 6.595], [8.454, 7.291, 11.175], [8.341, 0.058, 13.098], [4.308, 3.884, 6.525], [2.54, 1.213, 11.767], [5.318, 3.533, 10.598], [9.495, 9.501, 8.942], [7.973, 9.884, 5.401], [5.726, 4.216, 5.802], [7.394, 2.097, 5.669], [3.8, 10.243, 7.63], [0.167, 9.734, 11.72], [7.485, 3.846, 7.718], [7.27, 5.937, 9.252], [7.238, 3.66, 6.105], [0.405, 1.994, 6.885], [0.722, 2.612, 10.532], [6.599, 5.512, 11.757], [1.698, 5.361, 7.872], [2.204, 6.236, 18.415], [2.68, 9.256, 8.252], [2.818, 3.9, 10.169], [2.962, 10.273, 11.158], [8.873, 1.605, 10.755], [7.784, 0.582, 7.731], [1.443, 4.853, 6.341], [3.001, 4.612, 5.83], [5.544, 3.704, 13.253], [8.394, 4.509, 5.327], [8.338, 4.94, 8.576], [3.43, 1.327, 7.525], [1.965, 6.646, 8.811], [0.536, 7.417, 8.868], [5.927, 9.269, 10.918], [4.382, 4.26, 8.129], [9.158, 4.097, 9.692], [0.031, 8.687, 7.997], [7.431, 8.528, 7.573], [2.334, 9.807, 9.751], [0.148, 1.766, 12.887], [4.583, 10.132, 10.914], [0.649, 3.451, 6.248], [0.347, 5.81, 5.538], [7.044, 9.885, 9.964], [4.195, 2.248, 6.438], [9.213, 5.822, 5.853], [9.158, 5.789, 7.48], [5.316, 4.537, 11.88], [9.852, 1.128, 6.005], [8.286, 7.84, 13.743], [1.044, 8.969, 12.832], [8.248, 0.815, 6.177], [3.086, 7.684, 8.192], [8.273, 8.459, 6.158], [10.147, 2.132, 8.28], [9.292, 4.609, 14.43], [4.104, 3.402, 9.468], [3.798, 1.894, 8.997], [7.511, 9.279, 13.59], [9.39, 7.902, 17.159], [2.652, 9.064, 12.275], [9.271, 1.07, 21.408], [5.347, 9.907, 22.109], [6.456, 1.41, 14.835], [4.073, 2.764, 23.306], [5.546, 6.227, 21.796], [6.226, 4.521, 18.727], [9.598, 7.963, 20.954], [3.299, 3.339, 19.511], [5.704, 6.381, 14.502], [7.928, 9.604, 18.754], [6.726, 9.061, 15.039], [2.967, 7.79, 23.052], [8.546, 5.842, 15.32], [1.179, 4.44, 21.613], [5.44, 2.694, 21.766], [7.901, 1.027, 22.944], [0.509, 6.436, 21.596], [4.973, 2.324, 19.658], [7.795, 2.071, 18.944], [6.38, 0.668, 19.067], [2.727, 4.443, 22.915], [3.528, 9.745, 23.501], [9.073, 3.886, 21.054], [8.828, 3.924, 17.382], [0.108, 2.638, 21.873], [1.653, 0.904, 18.592], [6.146, 8.176, 22.598], [6.995, 6.015, 23.293], [3.933, 4.347, 21.27], [6.461, 4.413, 21.389], [8.776, 5.987, 18.86], [8.861, 9.548, 22.906], [1.272, 8.385, 22.143], [5.43, 0.025, 15.907], [6.804, 6.918, 16.957], [4.208, 8.644, 19.062], [8.033, 4.014, 19.264], [8.122, 7.649, 22.467], [5.884, 1.466, 17.268], [9.269, 2.697, 23.425], [8.413, 3.263, 14.589], [1.596, 2.773, 23.478], [1.697, 6.198, 23.357], [1.251, 0.781, 21.938], [1.982, 2.063, 15.02], [7.452, 7.605, 18.855], [5.727, 9.496, 20.151], [7.262, 6.94, 20.774], [10.358, 9.877, 21.344], [4.0, 7.817, 21.394], [0.075, 10.302, 19.304], [1.998, 3.712, 15.93], [6.284, 0.084, 23.684], [5.296, 5.552, 17.449], [3.052, 10.266, 19.11], [1.572, 2.42, 20.014], [3.431, 5.093, 18.489], [9.665, 5.821, 17.052], [7.512, 2.436, 16.336], [5.381, 9.51, 17.689], [8.033, 4.341, 22.791], [5.448, 6.979, 19.039], [6.564, 0.966, 21.379], [2.48, 2.659, 17.657], [6.155, 4.172, 16.131], [6.794, 2.78, 23.274], [9.425, 6.073, 22.803], [3.95, 0.968, 21.43], [4.152, 6.055, 23.315], [9.566, 9.872, 17.507], [2.826, 1.163, 23.077], [3.599, 10.338, 15.391], [7.313, 2.219, 12.946], [9.685, 0.6, 12.022], [4.403, 7.536, 12.959], [3.674, 4.744, 15.571], [8.621, 0.76, 16.543], [5.234, 4.655, 14.715], [3.001, 7.506, 17.848], [1.056, 9.68, 14.267], [0.547, 7.438, 12.882], [1.825, 3.844, 12.582], [2.451, 5.001, 11.396], [5.795, 7.675, 10.614], [1.897, 0.32, 15.269], [0.16, 4.53, 15.334], [7.192, 7.109, 15.192], [1.161, 5.542, 17.371], [0.954, 0.154, 16.84], [9.412, 6.91, 12.59], [4.018, 5.482, 12.145]]}, "structure_after_r2SCAN": {"cell_angstrom": [10.5, 10.5, 29.0], "elements": "O O O Si O O O Si Si Si O O O O Si O O O O O O O O O O Si Si O O O Si Si O Si O O Si O O O Si Si Si O Si O O Si O O O O O O O O Si O Si O O Si Si O Si O Si Si O Si O O O Hf O O Hf O O Hf O O O Hf O O Hf Hf Hf O O Hf Hf O O O Hf Hf O O O O O O O Hf O Hf Hf Hf O O O O O O O Hf O O Hf O O Hf O Hf O O O Hf Hf O Hf O O O O O O O O Hf Hf O Ca Al Ca O O Al O O O O Al O Al O Al O O Al O", "tags": "1001110110101101100000101001101011100010000010100111001000101100001101112212211111121222211122112122221221111212122211112211211111112121122221211111111111111111111", "positions_angstrom": [[6.296, 9.235, 12.556], [8.244, 7.063, 5.316], [1.873, 1.411, 7.136], [1.401, 2.425, 12.005], [9.492, 5.259, 12.931], [2.21, 6.384, 10.378], [1.326, 9.439, 7.405], [7.152, 6.64, 10.686], [9.833, 2.604, 9.797], [7.905, 9.722, 8.612], [1.778, 6.578, 19.817], [9.821, 8.393, 6.595], [8.509, 7.32, 11.163], [8.416, 0.092, 13.064], [4.308, 3.884, 6.525], [2.58, 1.229, 11.761], [5.356, 3.548, 10.594], [9.495, 9.501, 8.942], [7.973, 9.884, 5.401], [5.726, 4.216, 5.802], [7.394, 2.097, 5.669], [3.8, 10.243, 7.63], [0.25, 9.748, 11.745], [7.485, 3.846, 7.718], [7.288, 5.956, 9.253], [7.238, 3.66, 6.105], [0.405, 1.994, 6.885], [0.757, 2.634, 10.518], [6.67, 5.521, 11.752], [1.698, 5.361, 7.872], [2.469, 6.31, 18.404], [2.68, 9.256, 8.252], [2.864, 3.907, 10.189], [3.007, 10.289, 11.154], [8.918, 1.625, 10.76], [7.784, 0.582, 7.731], [1.443, 4.853, 6.341], [3.001, 4.612, 5.83], [5.661, 3.744, 13.259], [8.394, 4.509, 5.327], [8.338, 4.94, 8.576], [3.43, 1.327, 7.525], [1.965, 6.646, 8.811], [0.536, 7.417, 8.868], [5.965, 9.29, 10.94], [4.382, 4.26, 8.129], [9.176, 4.111, 9.688], [0.031, 8.687, 7.997], [7.431, 8.528, 7.573], [2.363, 9.81, 9.758], [0.194, 1.795, 12.872], [4.626, 10.155, 10.913], [0.649, 3.451, 6.248], [0.347, 5.81, 5.538], [7.076, 9.895, 9.977], [4.195, 2.248, 6.438], [9.213, 5.822, 5.853], [9.158, 5.789, 7.48], [5.379, 4.553, 11.879], [9.852, 1.128, 6.005], [8.375, 7.893, 13.716], [1.141, 9.013, 12.867], [8.248, 0.815, 6.177], [3.086, 7.684, 8.192], [8.273, 8.459, 6.158], [10.147, 2.132, 8.28], [9.477, 4.705, 14.422], [4.134, 3.398, 9.471], [3.798, 1.894, 8.997], [7.589, 9.329, 13.577], [9.641, 7.992, 17.149], [2.733, 9.08, 12.277], [9.556, 1.17, 21.42], [5.632, 10.006, 22.121], [6.67, 1.499, 14.843], [4.358, 2.864, 23.318], [5.831, 6.327, 21.808], [6.5, 4.623, 18.737], [9.886, 8.064, 20.962], [3.561, 3.421, 19.523], [5.861, 6.431, 14.52], [8.174, 9.694, 18.752], [6.856, 9.135, 15.045], [3.252, 7.89, 23.065], [8.733, 5.931, 15.317], [1.464, 4.54, 21.625], [5.725, 2.794, 21.778], [8.186, 1.127, 22.956], [0.794, 6.536, 21.608], [5.242, 2.414, 19.658], [8.054, 2.173, 18.983], [6.632, 0.775, 19.073], [3.012, 4.543, 22.928], [3.813, 9.844, 23.513], [9.359, 3.994, 21.063], [9.066, 4.01, 17.382], [0.393, 2.738, 21.885], [1.888, 0.989, 18.61], [6.431, 8.275, 22.61], [7.28, 6.114, 23.306], [4.218, 4.447, 21.283], [6.746, 4.512, 21.401], [9.033, 6.078, 18.841], [9.146, 9.648, 22.919], [1.557, 8.485, 22.155], [5.616, 0.134, 15.911], [7.03, 7.021, 16.96], [4.46, 8.732, 19.07], [8.3, 4.112, 19.277], [8.407, 7.749, 22.48], [6.142, 1.556, 17.28], [9.554, 2.797, 23.438], [8.604, 3.359, 14.596], [1.881, 2.873, 23.49], [1.982, 6.298, 23.369], [1.536, 0.881, 21.95], [2.105, 2.141, 15.026], [7.724, 7.694, 18.868], [5.968, 9.608, 20.152], [7.546, 7.048, 20.783], [10.643, 9.977, 21.357], [4.285, 7.917, 21.407], [0.302, 10.415, 19.315], [2.174, 3.779, 15.946], [6.569, 0.184, 23.696], [5.551, 5.652, 17.479], [3.236, 10.308, 19.163], [1.843, 2.509, 20.041], [3.692, 5.168, 18.5], [9.905, 5.92, 17.025], [7.742, 2.529, 16.341], [5.575, 9.623, 17.689], [8.318, 4.44, 22.804], [5.716, 7.075, 19.064], [6.849, 1.066, 21.392], [2.722, 2.743, 17.674], [6.344, 4.248, 16.14], [7.079, 2.879, 23.286], [9.71, 6.173, 22.816], [4.235, 1.068, 21.442], [4.437, 6.155, 23.327], [9.809, 9.963, 17.511], [3.111, 1.263, 23.089], [3.787, 10.463, 15.368], [7.497, 2.315, 12.952], [9.759, 0.616, 11.998], [4.48, 7.554, 13.022], [3.824, 4.778, 15.528], [8.866, 0.858, 16.55], [5.4, 4.696, 14.73], [3.287, 7.562, 17.825], [1.211, 9.751, 14.287], [0.626, 7.489, 12.95], [1.866, 3.87, 12.574], [2.508, 5.023, 11.402], [5.844, 7.692, 10.65], [2.072, 0.401, 15.27], [0.352, 4.656, 15.318], [7.357, 7.164, 15.189], [1.398, 5.607, 17.391], [1.194, 0.226, 16.863], [9.505, 6.969, 12.563], [4.085, 5.506, 12.146]]}, "run_times": ["melt and quench of 2 cells with the learned potential PET-MAD, 64 runs (163 atoms): 1,989 to 5,285 s each on 4 vCPUs (AMD EPYC, Intel Xeon).", "r²SCAN relaxation, 127 runs (163 atoms): 100 to 832 s each on 16 vCPUs (AMD EPYC, Intel Xeon).", "HSE06 single point, 4 runs (163 atoms): 403 to 799 s each on 16 vCPUs (AMD EPYC, Intel Xeon)."]}